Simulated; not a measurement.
{"formula": "InGaO3", "space_group": "P6_3/mmc", "property": "point defect", "of": {"defect": "Pm on In's site"}, "method": {"name": "HSE06 supercell at one k-point, with the atoms relaxed from where r²SCAN left them after a search in PBEsol, and corrected for its size, with r²SCAN's changes of energy in a larger supercell of 190 atoms, with the 4f electrons of Pm held in the core, as many as Pm³⁺ has", "program": "VASP 6.6.1, with our DFT code for the band gap and the permittivities, and pydefect 0.10.1 for the correction", "known_error": "This sort of defect wasn't checked systematically, but donors' levels deeper than 0.1 eV were 0.3 eV from measured ones on average, and anion vacancies' 0.5 eV; any level at which the 4f shell of Pm gains or loses an electron is missing, and so is any charge that needs one; those tests had no larger supercell and no relaxation in the hybrid."}, "notes": ["Charges from +2 to −2 were calculated, in a supercell of 90 atoms whose images lie 10.0 Å apart. There, at one mean-value k-point, away from Γ, VASP relaxed 21 defect structures with PBEsol, and then, with r²SCAN, the best at each charge that the defect held. A relaxation stops, often at its first step in the second functional, once it is predicted to gain under 4 meV more in the first or 8 meV in the second, and that gain is counted. One that runs out of steps may have up to 50 meV left. The size correction (after Kumagai and Oba) uses a static permittivity of 9.6 to 16.1 by axis.", "An electron that might trap itself beside it wasn't sought.", "The remaining notes are on the crystal's structure and ground state.", "The gap of an oxide of Zn, Cd, In or tetravalent Sn in r²SCAN is often half the real one."], "caution": "Some of these results are doubtful; see the notes after them.", "values": {"stable_charges": null, "transition_levels": null}, "structure": {"cell": {"a": 3.321, "c": 12.045}, "sites": [["In", "2a", 0, 0, 0], ["Ga", "2c", "1/3", "2/3", 0.25], ["O", "2b", 0, 0, 0.25], ["O", "4f", "1/3", "2/3", 0.0875]], "relaxed_in": "r²SCAN", "starting_structure": "a measured one from the Crystallography Open Database"}, "ground_state": {"method": "r²SCAN", "program": "our DFT code", "energy_above_hull_meV_per_atom": 0, "magnetic_order": "none"}, "notes_on_the_results": {"notes": ["VASP then relaxed the perfect cell and three of the defect's structures in HSE06, on the same lattice. The perfect cell's atoms hardly moved. The valence-band top is the perfect cell's highest level, moved by r²SCAN's step from its k-point to the true top, and the gap of 3.3 eV is HSE06's by our DFT code.", "With r²SCAN, VASP also relaxed the states that are stable or nearly so in a larger supercell, of 190 atoms whose images lie 13.8 Å apart, and corrected them likewise. That changed their energies by −0.01 eV at +1 and −0.01 eV at 0. HSE06 wasn't run in that cell, and its energies at those charges are given the same changes.", "Its levels in HSE06 aren't settled, since the study in r²SCAN, with self-interaction taken out, traps a hole on it, and the hybrid binds it less than that study does, and by under 0.6 eV if at all, starting from a structure from that study.", "Counting from the valence-band top, the study from r²SCAN's energies, in the same gap, has (+1/0) at 0.68 eV. That study's energy at a charge of +1 isn't plain r²SCAN's, whose self-interaction tends to spread a carrier. The trapped hole's energy is taken from its orbital, as calculated in the same structure without that carrier. Not all of that study's levels are settled.", "These further numbers aren't settled. By HSE06's own states, at +2, +1 and 0, (+1/0) lies 0.33 eV above the valence-band top."]}, "run_times": {"this_property": ["Our DFT code, r²SCAN single point (10 atoms, 98 k-points): 6 s on 4 vCPUs (Intel Xeon Platinum 8259CL).", "Our DFT code, HSE06 single point with band energies (10 atoms, 98 k-points, bands at 5 k-points): 22 s on 16 vCPUs (AMD EPYC).", "Our DFT code, r²SCAN single point with band energies (10 atoms, 243 k-points, bands at 4 k-points): 4 s on 4 vCPUs (AMD EPYC 9R05).", "Our DFT code, r²SCAN DFPT Γ-point phonons, permittivity and Born charges with their ground state (10 atoms, 192 k-points, further k-points of its own for the field's response): 4 s on one H100 GPU.", "pydefect, finite-size charge corrections, 28 runs: 2 to 5 s each on 4 vCPUs (AMD EPYC), summing to 81 s.", "Its runs, timed or not, include those on the perfect crystal, and the semilocal search for the defect's structures."]}}